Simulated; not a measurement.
{"formula": "LaBS3", "space_group": "P2_1/m", "property": "lattice thermal conductivity", "of": {"temperature_K": 300}, "method": {"name": "the phonons' Boltzmann equation with three-phonon, four-phonon and isotope scattering, and wave-like tunnelling between branches, on forces from r²SCAN", "program": "The DFT code, phono3py 4.13 and FourPhonon 1.3, with our own scripts for the force constants", "known_error": "In our test of r²SCAN near 300 K on 7 crystals with such strongly damped phonons, it was typically a factor of 1.4 from the measured value, and mostly too low."}, "notes": ["The crystal is taken as perfectly ordered, and any mixing of its elements on one kind of site, as in a solid solution, would usually lower the conductivity, and greatly if their masses differ widely.", "The conductivity is a mean over directions, for the perfect lattice as it is at 0 K, whether or not that survives to this temperature.", "The force constants were fitted to the forces in 142 randomly displaced supercells, with Born charges found by perturbation theory with r²SCAN.", "The strongest bonds set the cubic forces' share, which says little of a loosely held atom.", "The carriers' medians are weighted by the heat that each mode carries, and that of the free path needn't be the product of the other two. These medians follow whichever modes still carry the heat, so more scattering can raise them.", "The carriers' speed along a direction is only its part that way, and the figures that name no direction are of the mean.", "Branches are counted from the lowest at each wavevector.", "The phonons' mesh has 891 wavevectors, and a listed mode's share of the heat is that of all its equivalent wavevectors together. The modes nearest Γ also stand for the longer waves that the mesh misses, so their shares, and those of the lowest frequencies, depend on the mesh. The four-phonon rates are sampled at random, so the lifetime and share of a mode that is scattered mostly that way can be far off.", "Tunnelling between branches is in the conductivity, and is left out of the shares of the heat and of the medians.", "An element's sites are numbered in the order in which the structure lists them.", "Wavevectors q are in the reciprocal axes of the conventional cell.", "The remaining notes are on the crystal's structure and ground state.", "The gap in r²SCAN is typically 20 to 30% too narrow, by our tests."], "caution": "Some of these results are doubtful; see the notes after them.", "structure": {"cell": {"a": 5.377, "b": 6.184, "c": 7.007, "beta": 109.31}, "sites": [["La", "2e", 0.1521, 0.25, 0.2939], ["B", "2e", 0.2138, 0.25, 0.7609], ["S", "2e", 0.9316, 0.25, 0.8481], ["S", "4f", 0.3188, 0.505, 0.6889]], "relaxed_in": "r²SCAN", "starting_structure": "a calculated one from the Alexandria database"}, "values": {"conductivity_W_per_m_K": 0.94, "conductivity_by_axis_W_per_m_K": {"a": 0.87, "b": 1.4, "c": 0.64}, "principal_conductivities_W_per_m_K": [0.55, 0.88, 1.4], "isotopically_pure_conductivity_W_per_m_K": 0.98, "conductivity_in_100_nm_grains_W_per_m_K": 0.87, "conductivity_by_axis_within_one_100_nm_grain_W_per_m_K": {"a": 0.79, "b": 1.3, "c": 0.56}, "frequency_below_which_heat_is_carried_in_100_nm_grains_cm-1": {"50%": 54, "90%": 212}, "percent_of_heat_by_the_lowest_three_branches_in_100_nm_grains": 52, "lattice_thermal_diffusivity_mm2_per_s": 0.61, "isochoric_heat_capacity_MJ_per_m3_K": 1.55, "heat_carriers": {"median_free_path_nm": 3.5, "median_speed_km_per_s": 2.0, "median_lifetime_ps": 1.7, "percent_of_heat_capacity_that_carries_half_the_heat": 2.7}, "heat_carriers_along_the_best_direction": {"median_speed_km_per_s": 1.7, "median_lifetime_ps": 0.84, "percent_of_heat_capacity_that_carries_half_the_heat": 4.0}, "heat_carriers_along_the_worst_direction": {"median_speed_km_per_s": 1.3, "median_lifetime_ps": 4.6, "percent_of_heat_capacity_that_carries_half_the_heat": 0.22}, "frequency_below_which_heat_is_carried_cm-1": {"50%": 50, "90%": 206}, "percent_of_heat_by_frequency_cm-1": {"0 to 50": 50, "50 to 100": 24, "100 to 150": 7, "150 to 200": 6, "200 to 250": 4, "250 to 300": 6, "over 300": 2}, "percent_of_heat_by_branch": {"1": 27, "2": 24, "3": 6, "4": 8, "5": 6, "6": 3, "7 to 30": 26}, "modes_that_carry_the_most_heat": [{"branch": 1, "at": "q = (0, 0, 1/9)", "equivalent_wavevectors": 2, "frequency_cm-1": 7, "speed_km_per_s": 1.2, "lifetime_ps": 190, "percent_of_heat": 2.9}, {"branch": 1, "at": "q = (1/11, 0, 0)", "equivalent_wavevectors": 2, "frequency_cm-1": 9, "speed_km_per_s": 2.3, "lifetime_ps": 42, "percent_of_heat": 2.3}, {"branch": 2, "at": "q = (0, 1/9, 0)", "equivalent_wavevectors": 2, "frequency_cm-1": 14, "speed_km_per_s": 2.5, "lifetime_ps": 22, "percent_of_heat": 1.7}, {"branch": 1, "at": "q = (0, 1/9, 1/9)", "equivalent_wavevectors": 4, "frequency_cm-1": 15, "speed_km_per_s": 2.3, "lifetime_ps": 17, "percent_of_heat": 1.6}, {"branch": 4, "at": "q = (1/11, 0, 0)", "equivalent_wavevectors": 2, "frequency_cm-1": 28, "speed_km_per_s": 4.6, "lifetime_ps": 6.9, "percent_of_heat": 1.6}, {"branch": 2, "at": "q = (1/11, 1/9, −1/9)", "equivalent_wavevectors": 4, "frequency_cm-1": 28, "speed_km_per_s": 3.2, "lifetime_ps": 7.6, "percent_of_heat": 1.4}, {"branch": 2, "at": "q = (0, 1/9, 1/9)", "equivalent_wavevectors": 4, "frequency_cm-1": 23, "speed_km_per_s": 3.0, "lifetime_ps": 7.5, "percent_of_heat": 1.3}, {"branch": 2, "at": "q = (1/11, 1/9, 0)", "equivalent_wavevectors": 4, "frequency_cm-1": 27, "speed_km_per_s": 3.4, "lifetime_ps": 4.9, "percent_of_heat": 1.0}], "heat_capacity_weighted_anharmonic_linewidth_percent_of_frequency": 6.9, "cubic_forces_at_classical_thermal_displacements_percent_of_harmonic": 17, "four_phonon_percent_of_heat_carrying_phonons_scattering": 21, "tunnelling_percent_of_conductivity": 22}, "ground_state": {"method": "r²SCAN", "program": "dft", "energy_above_hull_meV_per_atom": 66, "magnetic_order": "none"}, "notes_on_the_results": {"notes": ["The direction of the lowest principal value lies 12° from the normal to a and b.", "The conductivity would be 29% higher without four-phonon scattering, and 2% lower in the relaxation-time approximation.", "Our own correction for the longest sound waves, which phono3py's mesh samples poorly, gives 7% of the conductivity.", "The grains' walls are taken to scatter every phonon. The conductivity in grains includes 0.21 W/(m K) of tunnelling, which was calculated again with the walls' scattering added to the modes' widths. The values by axis within one grain include tunnelling.", "Tunnelling isn't calculated again for the mean values without four-phonon scattering and with one isotope of each element, but is held at 0.21 W/(m K).", "By the fitted force constants, the lowest optical mode at Γ is 20 cm⁻¹, with 89% of its kinetic energy on S (60% on S2 and 29% on S1); and the lowest mode of the waves that double the cell, at q = (0, 0, 1/2), is 20 cm⁻¹, moving the atoms mostly along a, with 57% of its kinetic energy on La and 38% on S (26% on S2 and 13% on S1). Under 40 cm⁻¹ the fit can be off by tens of cm⁻¹, and can hide a weak instability. A mode can be low because its atoms are heavy, so these shares needn't show which atom is held most loosely.", "At 300 K its phonons are strongly damped. Heat then also shifts their frequencies, which is left out, and can change the value by a third or more.", "A separate calculation of its harmonic spectrum, by frozen waves, found no imaginary mode at its own wavevectors.", "The remaining notes are on the crystal's structure and ground state.", "The crystal lies 66 meV per atom above another structure of this formula, one built by analogy with a form of PrBS₃, in space group Pna2_1."]}, "run_times": {"this_property": ["Drawing of randomly displaced supercells: 1 s on 4 vCPUs (AMD EPYC).", "r²SCAN single point, 112 runs: from 5 s (40 atoms, 2×2×2 k-mesh) to 29 s (50 atoms, 12 k-points) on 16 vCPUs, summing to 23 min.", "r²SCAN single point, 34 runs: from 19 s (30 atoms, 2×2×2 k-mesh) to 35 s (30 atoms, 12 k-points) on 4 vCPUs (Intel Xeon), summing to 16 min.", "r²SCAN DFPT permittivity and Born charges with their ground state (10 atoms, 72 k-points, further k-points of its own for the field's response): 22 s on 16 vCPUs (AMD EPYC).", "phono3py and FourPhonon, phonon Boltzmann transport with three-phonon scattering and randomly sampled four-phonon processes, after a fit of force constants to given forces (10 atoms, 891 three-phonon q-points): 5.2 min on 16 vCPUs (AMD EPYC).", "Together these used 8.7 vCPU-hours."]}}